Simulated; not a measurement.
{"formula": "CaAg3Cl6", "space_group": "P-1", "property": "magnetic ground state among collinear orders", "method": {"name": "r²SCAN+rVV10", "program": "dft", "known_error": "On insulators without a U in our tests, it told rightly whether a magnet has a net moment or is an antiferromagnet in 124 of 135, missed measured ordered moments by 0.4 μB on average, and gave an order to 9 of 22 that really have none. Its competing phases and elements may have used any of our builds. Put on one zero, their energies agreed within 0.13 meV per atom in nine of ten, but about one magnetic run in fifty ended in another state."}, "notes": ["The moments are spins alone, and a site's is that within a sphere whose radius is about 0.4 of its atom's shortest bond.", "A label such as Ag1 counts that element's sites, in the structure's order."], "caution": "Some of these results are doubtful; see the notes after them.", "structure": {"cell": {"a": 6.614, "b": 6.706, "c": 7.067, "alpha": 65.36, "beta": 89.97, "gamma": 62.27}, "sites": [["Ag", "1a", 0, 0, 0], ["Ag", "2i", 0.3097, 0.3938, 0.9355], ["Ca", "1f", 0.5, 0, 0.5], ["Cl", "2i", 0.095, 0.1515, 0.2399], ["Cl", "2i", 0.2438, 0.1491, 0.7689], ["Cl", "2i", 0.3983, 0.4836, 0.2508]], "relaxed_in": "r²SCAN+rVV10", "starting_structure": "a calculated one from the Alexandria database"}, "values": {"magnetic_order": "antiferromagnetic", "kind_of_order_is_decided_in_this_method": true, "net_moment_μB_per_formula_unit": 0.0, "site_moments_μB": {"Ag1": [0.28, -0.28], "Ag2": [0.05, -0.05], "Cl1": [0.09, -0.09], "Cl2": [0.1, -0.1]}, "list_of_orders": [{"order": "the ground state's order (spins opposed in none of the Ag1–Ag1 pairs at 6.61 Å, all at 6.71 Å and none at 7.07 Å)", "energy_meV_per_magnetic_atom": -7.0}, {"order": "spins opposed in none of the Ag1–Ag1 pairs at 6.61 Å, all at 6.71 Å and all at 7.07 Å", "energy_meV_per_magnetic_atom": -4.6}, {"order": "spins opposed in all of the Ag1–Ag1 pairs at 6.61 Å, none at 6.71 Å and none at 7.07 Å", "energy_meV_per_magnetic_atom": -3.4}, {"order": "spins opposed in all of the Ag1–Ag1 pairs at 6.61 Å, all at 6.71 Å and all at 7.07 Å", "energy_meV_per_magnetic_atom": -1.1}, {"order": "parallel spins", "energy_meV_per_magnetic_atom": 0}]}, "ground_state": {"method": "r²SCAN+rVV10", "program": "dft", "energy_above_hull_meV_per_atom": 62}, "notes_on_the_results": {"notes": ["By their coarse meshes of k-points, the list's energies can be several meV off.", "Spins are parallel out to 6.61 Å, and opposed in all of the Ag1–Ag1 pairs at 6.71 Å and in all at 6.89 Å. The spins form alternating (010) layers, 5.2 Å apart.", "This is the lowest state found from ten collinear starts. The list's distances and energies, per magnetic atom, are from rougher runs with fewer k-points, on the structure relaxed from parallel spins. With the full k-points, and relaxed only where that promised a gain, this state lies 5.8 meV per magnetic atom below parallel spins. Relaxing this order promised next to no gain, so its structure is the one to which the parallel start relaxed. The list leaves out further states, from −0.6 up. The atoms that count as magnetic here are 1/3 of the Ag.", "In r²SCAN+rVV10, a gap as narrow as this crystal's is often half the real one, or less."]}}